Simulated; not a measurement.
{"formula": "CuTaN2", "space_group": "R-3m", "property": "surface energy and band edges", "of": {"face": "(0 1 -1 2)", "termination": "N, with CuTa at 0.55 Å beneath it as cut"}, "method": {"name": "r²SCAN on a slab, with HSE06 for the band edges that are marked so", "program": "dft", "known_error": "In our tests on ten faces, ionisation energies were on average 0.4 eV off in HSE06 and 0.8 in r²SCAN, and up to 1.1 and 1.7 too low (MgO), and seven faces' affinities 0.3 and 0.4 eV off on average, and up to 0.9 and 1.2; the surface energy is untested."}, "notes": ["The cut breaks 10.5 Ta–N (2.10 Å) bonds per nm², besides 10.5 Ta–Ta (3.14 Å) contacts, for the two new faces together.", "The slab is bare and stoichiometric. A learned potential (PET-OMat) chose its cut and starting positions, from which r²SCAN relaxed it, with its middle held. A reconstruction may have been missed.", "The values leave out spin–orbit coupling."], "caution": "Some of these results are doubtful; see the notes after them.", "structure": {"cell": {"a": 3.139, "c": 17.389}, "sites": [["Cu", "3a", 0, 0, 0], ["Ta", "3b", 0, 0, 0.5], ["N", "6c", 0, 0, 0.1061]], "relaxed_in": "r²SCAN", "starting_structure": "a calculated one from the Materials Project", "slab": {"atoms": 32, "thickness_A": 20.8, "surface_cell": {"a": 3.14, "b": 6.07, "gamma": 90.0}}}, "values": {"surface_energy_J_per_m2": null, "ionisation_energy_eV": 5.04, "electron_affinity_eV": 4.29, "ionisation_energy_hse06_eV": 5.59, "electron_affinity_hse06_eV": 4.05, "gap_at_face_eV": 0.75, "tensile_surface_stress_averaged_over_directions_N_per_m": 0.5, "outer_atoms_move_out_from_slab_middle_A": {"N": -0.1}}, "ground_state": {"method": "r²SCAN", "program": "dft", "energy_above_hull_meV_per_atom": 149, "magnetic_order": "none"}, "notes_on_the_results": {"notes": ["Relaxed in a learned potential, the crystal would itself distort in this face's cell. That may have lowered the surface energy by up to 0.13 J/m², so it isn't given as a value. The slab's free planes may have distorted too, so its other values are less sure.", "The surface energy isn't converged with thickness: a thinner slab gives 0.89 J/m².", "The surface stress isn't converged with thickness: a thinner slab gives -0.2 N/m.", "The remaining notes are on the crystal's structure and ground state.", "At its size, the gap in r²SCAN is typically 20 to 40% too narrow, by our tests, and can be under half the real one."]}, "run_times": {"this_property": ["The learned potential PET-OMat, first guess at the structure, which DFT may not use (4 atoms): 10 s on 4 vCPUs (Intel Xeon).", "The learned potential PET-OMat, screening and relaxations of candidate slabs, 3 runs (at most 128 atoms): from 62 s (1 face) to 3.0 min (12 faces) on 16 vCPUs, summing to 5.2 min.", "r²SCAN relaxation in a fixed cell, 6 runs (cell with vacuum): from 19 s (28 atoms, 24 k-points, 5 steps) to 3.0 min (80 atoms, 16 k-points, 7 steps) on 16 vCPUs, summing to 5.6 min.", "r²SCAN single point, 9 runs (cell with vacuum): from 12 s (32 atoms, 45 k-points) to 2.6 min (40 atoms, 144 k-points) on 16 vCPUs, summing to 6.6 min.", "r²SCAN single point, 7 runs: from 6 s (4 atoms, 585 k-points) to 42 s (4 atoms, 4,464 k-points) on 4 vCPUs, summing to 96 s.", "r²SCAN single point with band energies, 3 runs (cell with vacuum): from 16 s (32 atoms, 45 k-points, bands at 28 k-points) to 61 s (80 atoms, 18 k-points, bands at 23 k-points) on 16 vCPUs, summing to 2.0 min.", "r²SCAN single point with band energies, 2 runs (4 atoms, bands at 1 k-point): 3 s (432 k-points) and 4 s (400 k-points) on 4 vCPUs.", "HSE06 single point with band energies (4 atoms, 432 k-points, bands at 4 k-points): 12 s on 16 vCPUs (AMD EPYC).", "HSE06 single point, 3 runs (cell with vacuum): from 29 s (24 atoms, 18 k-points) to 2.8 min (56 atoms, 12 k-points) on 16 vCPUs (AMD EPYC), summing to 3.9 min.", "Together these used 6.4 vCPU-hours.", "These runs were for 4 cuts of its faces together."]}}